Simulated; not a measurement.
{"formula": "NaHgAlCl4", "space_group": "P2_1/m", "property": "band gap", "method": {"name": "HSE06, without phonons or spin–orbit coupling, but for the values that name the coupling", "program": "dft"}, "notes": ["The change that spin–orbit coupling makes to the gap is from HSE06 made self-consistent with it.", "Coordinates of k are in the reciprocal axes of the conventional cell."], "caution": "The crystal's structure or ground state is in some doubt; see the notes after the results.", "values": {"band_gap_eV": 4.07, "gap_type": "indirect, but nearly direct", "valence_top_at": "Γ", "conduction_bottom_at": "zone-boundary point k = (0, 0, 0.5)", "least_direct_gap_eV": 4.08, "least_direct_gap_at": "zone-boundary point k = (0, 0, 0.5)", "band_gap_with_spin_orbit_eV": 4.04, "least_direct_gap_with_spin_orbit_eV": 4.05}, "structure": {"cell": {"a": 6.728, "b": 6.779, "c": 9.069, "beta": 100.81}, "sites": [["Na", "2e", 0.1903, 0.25, 0.4369], ["Hg", "2e", 0.8789, 0.25, 0.9564], ["Al", "2e", 0.6637, 0.25, 0.3367], ["Cl", "2e", 0.3799, 0.25, 0.1872], ["Cl", "2e", 0.6092, 0.25, 0.5641], ["Cl", "4f", 0.149, 0.499, 0.6875]], "relaxed_in": "r²SCAN+rVV10", "starting_structure": "a calculated one from the Alexandria database"}, "ground_state": {"method": "r²SCAN+rVV10", "program": "dft", "energy_above_hull_meV_per_atom": 78, "band_gap_eV": 3.85, "band_gap_with_spin_orbit_eV": 3.81, "magnetic_order": "none"}, "notes_on_the_results": {"notes": ["The remaining notes are on the crystal's structure and ground state.", "The crystal's relaxation moved far from the starting structure."], "on_the_method": {"known_error": "In our tests on ten ionic halides to which it gave 4 to 6 eV, HSE06 was 1.1 to 2.6 eV narrower than the measured band gap."}}, "run_times": {"this_property": ["HSE06 single point with band energies, 2 runs (14 atoms, 12 k-points): 18 s (bands at 4 k-points) and 22 s (bands at 1 k-point) on 16 vCPUs (Intel Xeon).", "HSE06+SOC single point with band energies (14 atoms, 12 k-points, bands at 1 k-point): 81 s on 16 vCPUs (Intel Xeon).", "Together these used 32 vCPU-minutes."]}}